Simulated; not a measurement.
{"formula": "YRhGe3", "space_group": "I4mm", "property": "plasma frequency and Fermi velocity", "method": {"name": "r²SCAN", "program": "The DFT code and BoltzTraP2 26.3.1", "known_error": "In our tests on 28 metals, its plasma frequencies missed the measured ones by 13% in the median and were mostly too high, most of all in the magnets Fe and FeSn, at 1.7 and 2.6 times the measured."}, "notes": ["BoltzTraP2 interpolated the bands from 525 irreducible k-points. The sums over the Fermi surface are at 300 K, without spin–orbit coupling. The plasma frequency is Drude's, unscreened. All electrons are taken to have one mean free path λ, which isn't calculated. Correlations that make electrons heavier are left out."], "structure": {"cell": {"a": 4.339, "c": 10.021}, "sites": [["Y", "2a", 0, 0, 0], ["Rh", "2a", 0, 0, 0.338], ["Ge", "2a", 0, 0, 0.5731], ["Ge", "4b", 0, 0.5, 0.2325]], "relaxed_in": "r²SCAN", "starting_structure": "a calculated one from the Open Quantum Materials Database"}, "values": {"plasma_frequency_eV": 4.03, "rms_fermi_velocity_1e5_m_per_s": 6.47, "resistivity_times_mean_free_path_1e-16_ohm_m2": 20.4, "lowest_plasma_frequency_eV": 3.99, "highest_plasma_frequency_eV": 4.11, "resistivity_times_mean_free_path_along_best_axis_1e-16_ohm_m2": 18.3, "resistivity_times_mean_free_path_along_worst_axis_1e-16_ohm_m2": 21.7}, "ground_state": {"method": "r²SCAN", "program": "dft", "energy_above_hull_meV_per_atom": 64, "magnetic_order": "none"}, "notes_on_the_results": {"notes": ["The plasma frequency is 3.99 eV in the ab plane and 4.11 along c, with a root mean square of 4.03. On their own k-mesh, these sums have 0.28 states per eV and atom at the Fermi level.", "The resistivity times λ is 21.7 × 10⁻¹⁶ Ω m² in the ab plane and 18.3 along c, with a harmonic mean of 20.4."]}, "run_times": {"this_property": ["r²SCAN single point with band energies, 4 runs (5 atoms, 512 k-points): from 21 s (bands at 89 k-points) to 55 s (bands at 320 k-points) on 4 vCPUs (Intel Xeon), summing to 2.6 min.", "r²SCAN single point with band energies (5 atoms, 512 k-points, bands at 525 k-points): 16 s on 16 vCPUs (Intel Xeon).", "BoltzTraP2, band interpolation and Boltzmann transport, 3 runs (5 atoms, 3 bands): from 9 s (180 irreducible k-points) to 11 s (89 irreducible k-points) on 4 vCPUs (Intel Xeon), summing to 30 s.", "Together these used 17 vCPU-minutes."]}}